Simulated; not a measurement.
{"formula": "AgFeF4", "space_group": "Cmcm", "property": "magnetocrystalline anisotropy and orbital moments", "method": {"name": "r²SCAN with spin–orbit coupling, in the projected form, by second variation, without the spins' canting", "program": "dft", "known_error": "On insulators with first-row d³ or high-spin d⁵ ions in our tests, it missed the measured anisotropy by up to 0.35 meV per magnetic atom. On eight of those in the DFT code, second variation missed by up to 0.13 meV, which was half of that crystal's measured value, and gave the wrong sign for one with a tiny anisotropy. r²SCAN has no unique form for spins that can tilt. On 60 random magnets with small cells, in the DFT code but with older PAW data and coarser k-meshes, the spin–orbit part in its multicollinear form, which we trust less, differed from the projected form's by a median of 21%, and had the other sign for 6."}, "notes": ["The anisotropy is for 0 K, and includes the dipolar energy. We haven't tested the orbital moments against measurements.", "An element's sites are numbered as they come in the structure.", "The remaining notes are on the crystal's structure and ground state.", "In our tests on five chlorides and bromides, the gap in r²SCAN with a U was up to 1.5 eV too narrow. We have tested no fluoride, whose gap may be several eV too narrow.", "r²SCAN+U can choose the wrong magnetic order, or give one to a crystal that really has none."], "caution": "Some of these results are doubtful; see the notes after them.", "structure": {"cell": {"a": 3.886, "b": 11.3, "c": 7.513}, "sites": [["Ag", "4c", 0, 0.2771, 0.25], ["Fe", "4a", 0, 0, 0], ["F", "4b", 0, 0.5, 0], ["F", "4c", 0, 0.0492, 0.25], ["F", "8f", 0, 0.1624, 0.5636]], "relaxed_in": "r²SCAN+U (U = 2.5 eV on Fe)", "starting_structure": "a calculated one, made by putting other elements into a structure from the Materials Project or the Crystallography Open Database and relaxing it with the learned potential PET-OMat"}, "values": {"anisotropy_constant_MJ_per_m3": 0.35, "anisotropy_energy_meV_per_magnetic_atom": 0.18, "easy_axis": "[0.04 1 0]", "hard_axis": "[1 0 0]", "direction_is_clear_of_the_known_error": false, "orbital_moments_μB": {"spins along [0.04 1 0]": {"Fe": 0.014}, "spins along c": {"Fe": 0.013}}}, "ground_state": {"method": "r²SCAN+U", "program": "dft", "energy_above_hull_meV_per_atom": 11, "magnetic_order": "antiferromagnetic"}, "notes_on_the_results": {"notes": ["In the calculated order, spins are opposed in all of the Fe–Fe pairs at 3.76 Å and in all at 3.89 Å. The real crystal's pattern can be another.", "Spin–orbit coupling is added to the collinear state by second variation. In r²SCAN the spin moments within atomic spheres are Fe ±3.95, F3 ±0.12 μB. This calculation leaves out the U, so its moments and gap differ from the ground state's. Without spin–orbit coupling, and on a rough k-mesh, the gap is about 1.5 eV.", "The easiest direction comes out as [0.04 1 0]. Spins along c cost 0.183 meV per magnetic atom more, and along [1 0 0], the hardest, 0.203. The barrier between the first two is K = 0.355 MJ/m³. In our tests on insulators semilocal functionals have missed by as much as this K, so which direction is easiest is in some doubt. The order has less symmetry than the crystal, and this is for the domain whose spins are reversed by the shortest step along [1 −1 0] and kept by that along [110].", "In meV per magnetic atom, the energy along c less that along [0.04 1 0] is made of +0.121 from spin–orbit coupling in second variation and +0.062 from the dipolar fields between the atoms (without a sample's shape). Half the change in each element's spin–orbit energy is Ag +0.086, Fe +0.076, F −0.041. That splits what two elements cause together equally between them, and would add up to the first part if second order were exact.", "Orbital moments are means over a site's atoms, projected on orthogonalised (Löwdin) atomic orbitals, in second variation, and positive where parallel to the atom's spin.", "The dipolar part is summed over the spin density of the run without spin–orbit coupling. It leaves out each atom's field on itself, taking an atom to be all the points that lie nearest to it. With touching spheres as the atoms, it would be +0.055 meV per magnetic atom, in place of +0.062.", "In its projected form, r²SCAN sees the spin density only along the direction that is being tested, so a tilt of the spins away from that direction has no exchange field. Symmetry lets the spins cant when they lie along some of these directions. The projected form leaves out the energy of that canting, which can exceed the whole anisotropy, and reverse its sign. Second variation in the multicollinear form, which includes canting but can also give an ion a false anisotropy, above all one of spin ½, would make the whole energy along c less that along [0.04 1 0] +0.259 meV per magnetic atom, in place of +0.183.", "The finest k-mesh has 192 points, with a smearing of 0.05 eV. The directions are compared by their free energies at that smearing. The PAW data and the cutoff, of 627 eV, are the defaults of the DFT code."]}, "run_times": {"this_property": ["r²SCAN single point (24 atoms, 24 k-points, spin-polarised): 34 s on 4 vCPUs (Intel Xeon).", "NumPy and SciPy, dipolar sum over the spin density: 35 s on 4 vCPUs (Intel Xeon).", "r²SCAN single point with force-theorem magnetic anisotropy, continued from the converged state, 3 runs (24 atoms, 24 k-points, spin-polarised): from 1.7 min to 5.6 min (192-point k-mesh for the non-self-consistent bands) on 4 vCPUs (Intel Xeon), summing to 13 min.", "Together these used 56 vCPU-minutes."]}}